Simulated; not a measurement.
{"formula": "P2TeS6", "space_group": "R3", "property": "piezoelectric response", "method": {"name": "r²SCAN+rVV10, from the Berry phases and stresses of strained cells, the Born charges and the vibrations at Γ, at 0 K, with the response to a field in r²SCAN", "program": "dft", "known_error": "In our tests of r²SCAN on three crystals like wurtzite, d₃₃ was 2 to 20% from the measured one, and a soft crystal's coefficients, or those whose electrons' and atoms' parts largely cancel, can be much further off."}, "notes": ["The coefficients are the independent ones of one domain, in Voigt's notation, with x along a and y in the plane of a and b. e is for a held strain, and d for a free crystal. Both change sign in the inverted crystal.", "The values leave out spin–orbit coupling.", "The remaining notes are on the crystal's structure and ground state.", "The gap in r²SCAN+rVV10 is typically 20 to 30% too narrow, by our tests.", "With spin–orbit coupling a gap in r²SCAN+rVV10 is usually too narrow, so it needn't be nearer the real one than the gap without."], "values": {"largest_longitudinal_e_C_per_m2": 1.01, "largest_longitudinal_d_pC_per_N": 50.5, "largest_shear_d_pC_per_N": 118, "size_of_hydrostatic_d_pC_per_N": 2.2, "largest_longitudinal_g_mV_m_per_N": 139, "largest_thickness_coupling_k2_percent": 5.9, "largest_shear_thickness_coupling_k2_percent": 26.1, "largest_clamped_film_e31f_C_per_m2": 1.57, "largest_harvesting_figure_GPa": 8.4, "e_C_per_m2": {"e11": -0.06, "e14": 0.22, "e15": -0.1, "e22": 1.01, "e31": 0.01, "e33": -0.07}, "d_pC_per_N": {"d11": -4.0, "d14": 98.1, "d15": -33.9, "d22": 46.6, "d31": 0.2, "d33": -2.6}, "elastic_constants_GPa": {"C11": 59.8, "C12": 27.5, "C13": 4.5, "C33": 27.0, "C44": 6.7, "C14": -0.9, "C15": -4.8}}, "structure": {"cell": {"a": 6.141, "c": 19.541}, "sites": [["P", "3a", 0, 0, 0], ["P", "3a", 0, 0, 0.1136], ["Te", "3a", 0, 0, 0.3896], ["S", "9b", 0, 0.6828, 0.1427], ["S", "9b", -0.0084, 0.3126, 0.9712]], "relaxed_in": "r²SCAN+rVV10", "starting_structure": "a guess, made by putting other elements into another crystal's structure, and relaxing or resizing it with learned potentials"}, "ground_state": {"method": "r²SCAN+rVV10", "program": "dft", "energy_above_hull_meV_per_atom": 0, "magnetic_order": "none"}, "notes_on_the_results": {"notes": ["The longitudinal e is largest in size along (x, y, z) = (0.00, −1.00, 0.07), at −1.01 C/m². Of that, −0.12 comes from the electrons with the atoms held, and −0.89 from the atoms' shifts, to which the vibration at 81 cm⁻¹ (97% S, by kinetic energy) gives −0.48.", "A plate's most nearly longitudinal thickness vibration has a coupling k² of up to 5.9%, with the plate's normal along (x, y, z) = (0.85, 0.44, 0.30). Along it, the static permittivity with the cell held is 29.4, and the stiffness against stretching is 51 GPa. A shear thickness vibration's k² is up to 26.1%, with the normal along (x, y, z) = (0.41, 0.68, 0.61). Its motion is along (x, y, z) = (0.85, −0.51, 0.10), with an e of 0.75 C/m² in size and a stiffness at zero field of 8.0 GPa. The static permittivity along that normal is 22.2.", "In a film that its substrate holds in the plane, the transverse coefficient e₃₁,f, which is the charge on its faces for a stretch in the plane, is up to 1.57 C/m² in size, with the film's normal along (x, y, z) = (0.04, 1.00, 0.00). With that normal, e₃₁,f is −1.57 C/m² for a stretch along (x, y, z) = (0.98, −0.04, 0.19), against −0.02 for one across that. Of the −1.57, −0.19 comes from the electrons with the atoms held, and −1.38 from the atoms' shifts. The harvesting figure e₃₁,f²/ε is up to 8.4 GPa, with the normal along (x, y, z) = (0.00, −0.89, 0.46), where e₃₁,f is 1.45 C/m² in size and the film's relative permittivity is 28.3.", "In size, the largest longitudinal d is 50.5 pC/N, along (x, y, z) = (0.86, 0.46, 0.21). The largest voltage coefficient g of a plate with electrodes on its faces, which is d over the free crystal's permittivity, both along its normal, is 139 mV m/N, along (x, y, z) = (0.78, 0.42, 0.47). The largest shear coefficient of any cut is 118 pC/N in size, with the field along (x, y, z) = (−0.35, 0.86, 0.37), and the shear in the plane normal to the field. The hydrostatic coefficient, which is the polarisation that an equal pressure on all sides gives, is 2.2 pC/N in size. For a field along the polar axis, in whichever sense gives the larger result, the least of the three principal strain coefficients is −0.2 pC/N. That is no further from zero than its error of 0.8 pC/N, so its sign isn't settled."]}, "run_times": {"this_property": ["r²SCAN+rVV10 finite-difference Γ-point phonons with their ground state (9 atoms, 81 k-points): 38 s on 16 vCPUs (AMD EPYC).", "r²SCAN DFPT permittivity and Born charges with their ground state (9 atoms, 81 k-points, further k-points of its own for the field's response): 10 s on 16 vCPUs (AMD EPYC).", "r²SCAN+rVV10 single point with Berry-phase polarisation (9 atoms, 6×6×6 k-mesh): 24 s on 4 vCPUs (Intel Xeon).", "r²SCAN+rVV10 single point with Berry-phase polarisation, 4 runs (9 atoms, 6×6×6 k-mesh): 9 to 29 s each on 16 vCPUs, summing to 65 s.", "Together these used 32 vCPU-minutes."]}}